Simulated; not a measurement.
{"formula": "CaLa2AlN", "space_group": "P4/mmm", "property": "electric field gradients and quadrupole couplings", "method": {"name": "r²SCAN+rVV10", "program": "dft", "known_error": "In our tests on 74 crystals, 83 quadrupole couplings of various elements lay typically 10% from the measured ones, and within 25% four times in five, though small ones can be far off."}, "notes": ["The gradients are for atoms at rest. Vzz is the tensor's principal value of largest size. A coupling is the size of eQVzz/h, for the isotope's tabulated quadrupole moment Q (Stone, IAEA, INDC(NDS)-0833, 2021)."], "caution": "Some of these results are doubtful; see the notes after them.", "structure": {"cell": {"a": 5.089, "c": 4.884}, "sites": [["Ca", "1a", 0, 0, 0], ["La", "2e", 0, 0.5, 0.5], ["Al", "1c", 0.5, 0.5, 0], ["N", "1b", 0, 0, 0.5]], "relaxed_in": "r²SCAN+rVV10", "starting_structure": "a calculated one from the Alexandria database"}, "values": {"sites": {"Ca": {"Vzz_1e21_V_per_m2": -6.53, "asymmetry": 0.0, "isotope": "43Ca", "quadrupole_coupling_size_MHz": 6.44, "highest_NQR_line_MHz": 1.38}, "La": {"Vzz_1e21_V_per_m2": -25.4, "asymmetry": 0.2, "isotope": "139La", "quadrupole_coupling_size_MHz": 127, "highest_NQR_line_MHz": 27.0}, "Al": {"Vzz_1e21_V_per_m2": 0.27, "asymmetry": 0.0, "Vzz_axis": "along c", "isotope": "27Al", "quadrupole_coupling_size_MHz": 0.962, "highest_NQR_line_MHz": 0.289}, "N": {"Vzz_1e21_V_per_m2": 1.85, "asymmetry": 0.0, "isotope": "14N", "quadrupole_coupling_size_MHz": 0.916, "highest_NQR_line_MHz": 0.687}}}, "ground_state": {"method": "r²SCAN+rVV10", "program": "dft", "energy_above_hull_meV_per_atom": 0, "magnetic_order": "none"}, "notes_on_the_results": {"notes": ["By Löwdin's projections, Al's p orbital along the axis of Vzz holds 0.79 electrons, and the two across it 0.90 each on average. These counts move charge from anions to cations, so they compare only between sites with like neighbours, and to about 0.03 electron. In our tests an imbalance of under 0.2 electron followed the gradient poorly.", "At Ca, La and N, a coarser mesh of k-points may change the gradient by up to a quarter, or by 0.04 × 10²¹ V/m² where it is small."]}, "run_times": {"this_property": ["r²SCAN+rVV10 single point with electric field gradients (5 atoms, 3,168 k-points): 9 s on 16 vCPUs (AMD EPYC).", "r²SCAN+rVV10 single point with electric field gradients (5 atoms, 1,458 k-points): 15 s on 4 vCPUs (AMD EPYC).", "r²SCAN+rVV10 single point (5 atoms, 686 k-points): 20 s on 4 vCPUs (AMD EPYC).", "Together these used 4.7 vCPU-minutes."]}}